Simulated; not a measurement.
{"formula": "CdMn2O4", "space_group": "I4_1/amd", "property": "electronic permittivity and Born charges", "method": {"name": "HSE06 perturbation theory, with the ions held, on the structure from r²SCAN+U (U = 1.7 eV on Mn), in its magnetic order and averaged over that order's domains", "program": "dft", "known_error": "In our tests of HSE06 on 15 magnetic insulators, beside four in which it gave no value or didn't finish, the electronic permittivity was typically 6% from the measured one, and no crystal's mean error was much over 10%, except in two compounds of Eu, whose values were 20 and 51% too high."}, "notes": ["The indices and the reflectance, at normal incidence, hold well below the gap and above the vibrations, and the polarisability is by Clausius and Mossotti's relation. A single permittivity is a mean over directions, and the single index and the reflectance follow from the mean electronic permittivity. The principal indices are listed lowest first, and the birefringence is their spread.", "Tensors have x along a and y in the plane of a and b, and a Born tensor is that of the atom at its site's listed position, with a row for each direction of the field.", "The structure's stability wasn't tested in HSE06.", "The remaining notes are on the crystal's structure and ground state.", "In our tests on oxides, the gap in r²SCAN with a U missed measured ones by 0.5 eV on average, and was about as often too wide as too narrow.", "r²SCAN+U can choose the wrong magnetic order, or give one to a crystal that really has none."], "caution": "Some of these results are doubtful; see the notes after them.", "values": {"electronic_permittivity": 4.62, "refractive_index": 2.15, "principal_refractive_indices": [1.989, 2.225, 2.225], "birefringence": 0.237, "reflectance_below_the_gap": 0.133, "electronic_polarisability_Å3_per_formula_unit": 11.0, "electronic_permittivity_tensor": [[4.95, 0, 0], [0, 4.95, 0], [0, 0, 3.95]], "born_charges_e": [{"site": "Cd", "mean": 2.45, "tensor": [[2.51, 0, 0], [0, 2.51, 0], [0, 0, 2.31]]}, {"site": "Mn", "mean": 3.12, "tensor": [[2.25, 0, 0], [0, 4.67, -0.8], [0, -0.38, 2.45]]}, {"site": "O", "mean": -2.17, "tensor": [[-2.63, 0, 0], [0, -2.09, -0.15], [0, -0.1, -1.8]]}]}, "structure": {"origin_choice": 2, "cell": {"a": 5.837, "c": 9.866}, "sites": [["Cd", "4a", 0, 0.75, 0.125], ["Mn", "8d", 0, 0, 0.5], ["O", "16h", 0, 0.0335, 0.2656]], "relaxed_in": "r²SCAN+U (U = 1.7 eV on Mn)", "starting_structure": "a calculated one from the Materials Project"}, "ground_state": {"method": "r²SCAN+U", "program": "dft", "energy_above_hull_meV_per_atom": 0, "magnetic_order": "antiferromagnetic"}, "notes_on_the_results": {"notes": ["Where the gap without exact exchange is narrow or closed, as it is here, HSE06's electronic permittivity can be far off.", "The remaining notes are on the crystal's structure and ground state.", "Learned potentials relaxed some other structures of this formula and put them higher, and DFT didn't calculate them, so one may still be lower.", "In its magnetic order, a distortion strains the crystal by up to 0.6%, which is averaged out in the structure that is given."]}, "run_times": {"this_property": ["HSE06 single point (14 atoms, 3×3×3 k-mesh, spin-polarised): 85 s on 16 vCPUs (Intel Xeon).", "HSE06 DFPT permittivity and Born charges with their ground state (14 atoms, 3×3×3 k-mesh, further k-points of its own for the field's response, spin-polarised): 4.2 min on 16 vCPUs (AMD EPYC).", "Together these used 90 vCPU-minutes."]}}